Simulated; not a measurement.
{"formula": "Sr3Mg2Ag4", "space_group": "C2/m", "property": "plasma frequency and Fermi velocity", "method": {"name": "r²SCAN", "program": "The DFT code and BoltzTraP2 26.3.1", "known_error": "In our tests on 28 metals, its plasma frequencies missed the measured ones by 13% in the median and were mostly too high, most of all in the magnets Fe and FeSn, at 1.7 and 2.6 times the measured."}, "notes": ["BoltzTraP2 interpolated the bands from 5351 irreducible k-points. The sums over the Fermi surface are at 300 K, without spin–orbit coupling. The plasma frequency is Drude's, unscreened. All electrons are taken to have one mean free path λ, which isn't calculated. Correlations that make electrons heavier are left out."], "structure": {"cell": {"a": 12.285, "b": 4.697, "c": 9.382, "beta": 112.35}, "sites": [["Sr", "2a", 0, 0, 0], ["Sr", "4i", 0.3724, 0, 0.2991], ["Mg", "4i", 0.3217, 0, 0.6505], ["Ag", "4i", 0.0842, 0, 0.424], ["Ag", "4i", 0.2759, 0, 0.9298]], "relaxed_in": "r²SCAN", "starting_structure": "a calculated one from the Alexandria database"}, "values": {"plasma_frequency_eV": 4.28, "rms_fermi_velocity_1e5_m_per_s": 6.12, "resistivity_times_mean_free_path_1e-16_ohm_m2": 17.4, "lowest_plasma_frequency_eV": 3.64, "highest_plasma_frequency_eV": 4.85, "resistivity_times_mean_free_path_along_best_axis_1e-16_ohm_m2": 14.1, "resistivity_times_mean_free_path_along_worst_axis_1e-16_ohm_m2": 22.7}, "ground_state": {"method": "r²SCAN", "program": "dft", "energy_above_hull_meV_per_atom": 27, "magnetic_order": "none"}, "notes_on_the_results": {"notes": ["The plasma frequency is 4.85 eV along b, 4.26 at 4° from [10−1] and 3.64 at 13° from [101], with a root mean square of 4.28. On their own k-mesh, these sums have 0.52 states per eV and atom at the Fermi level.", "The resistivity times λ is 14.1 × 10⁻¹⁶ Ω m² along b, 17.5 at 8° from [10−1] and 22.7 at 8° from [101], with a harmonic mean of 17.4.", "The remaining notes are on the crystal's structure and ground state.", "Another structure of this formula, one from Alexandria in space group C2/m too but with its atoms arranged differently, lies 12 meV per atom below the crystal."]}, "run_times": {"this_property": ["r²SCAN single point with band energies, 13 runs (9 atoms, 240 k-points): from 13 s (bands at 86 k-points) to 70 s (bands at 1,338 k-points) on 16 vCPUs (Intel Xeon), summing to 8.7 min.", "BoltzTraP2, band interpolation and Boltzmann transport, 4 runs (9 atoms, 6 bands): from 5 s (86 irreducible k-points) to 18 s (1,682 irreducible k-points) on 4 vCPUs (AMD EPYC), summing to 40 s.", "BoltzTraP2, band interpolation and Boltzmann transport (9 atoms, 6 bands, 5,351 irreducible k-points): 67 s on 32 vCPUs (Intel Xeon).", "Together these used 2.9 vCPU-hours."]}}